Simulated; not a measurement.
{"formula": "PdAu2Te6", "space_group": "P-31m", "property": "one free layer's structure and bands, and the energy to peel it off the crystal", "method": {"name": "r²SCAN+rVV10", "program": "dft", "known_error": "In our tests its exfoliation energies lay within the wide scatter of measurements for three crystals and 35% under the one measurement for a fourth, and of gapless layers only graphene has been compared, whose work function it put 0.3 eV too low."}, "notes": ["Energies are for each Å² that the layer has in the crystal.", "The layer's values leave out spin–orbit coupling.", "The shortest contact between the crystal's layers is Te–Te.", "The layer was relaxed with about 14 Å of vacuum between its images, keeping its symmetry, and wasn't tested for distortions or unstable vibrations. Its cell is converged to about 0.3% by its stress, with any steps made between relaxations in fixed cells.", "The space group and the ground state are the bulk crystal's, as are the sizes of the errors in the later notes, though their warnings about the method hold for the layer too."], "structure": {"free_layer": {"layer_group_in_its_standard_setting": "p-31m", "cell": {"a": 6.838, "b": 6.838, "gamma": 120.0}, "columns": ["element", "x", "y", "height_Å"], "atoms": [["Pd", 0.0, 0.0, 0.0], ["Au", 0.3333, 0.6667, 0.0], ["Au", 0.6667, 0.3333, 0.0], ["Te", 0.0, 0.3177, -1.519], ["Te", 0.3177, 0.0, -1.519], ["Te", 0.6823, 0.6823, -1.519], ["Te", 0.0, 0.6823, 1.519], ["Te", 0.3177, 0.3177, 1.519], ["Te", 0.6823, 0.0, 1.519]], "relaxed_in": "r²SCAN+rVV10"}, "bulk_crystal": {"cell": {"a": 7.167, "c": 5.128}, "sites": [["Pd", "1a", 0, 0, 0], ["Au", "2c", "1/3", "2/3", 0], ["Te", "6k", 0.3217, 0, 0.2818]], "relaxed_in": "r²SCAN+rVV10", "starting_structure": "a calculated one from the Alexandria database"}}, "values": {"exfoliation_energy_meV_per_Å2": 53.1, "exfoliation_energy_meV_per_atom": 262, "layer_band_gap_eV": 0.0, "layer_states_at_fermi_level_per_eV_per_atom": 0.58, "layer_work_function_eV": 4.76, "layer_magnetic_order": "none", "layer_thickness_between_outermost_nuclei_Å": 3.04, "layer_strain_when_freed_percent": -4.6, "layer_spacing_in_the_crystal_Å": 5.13, "shortest_contact_between_layers_Å": 3.21}, "ground_state": {"method": "r²SCAN+rVV10", "program": "dft", "energy_above_hull_meV_per_atom": 7, "magnetic_order": "none"}, "run_times": {"this_property": ["r²SCAN+rVV10 single point, 9 runs (9 atoms): from 10 s to 30 s (both of those: 832 k-points) on 16 vCPUs, summing to 3.2 min.", "r²SCAN+rVV10 single point, 2 runs (9 atoms, 64 k-points, cell with vacuum): 16 to 21 s each on 4 vCPUs (Intel Xeon).", "r²SCAN+rVV10 relaxation in a fixed cell, 5 runs (9 atoms, 64 k-points, cell with vacuum): from 9 s (5 steps) to 14 s (4 steps) on 16 vCPUs (Intel Xeon), summing to 56 s.", "r²SCAN+rVV10 single point with band energies (9 atoms, 64 k-points, bands at 54 k-points, cell with vacuum): 15 s on 16 vCPUs (Intel Xeon).", "Together these used 73 vCPU-minutes."]}}